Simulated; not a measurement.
{"film": "amorphous In–Ga–Zn oxide (In:Ga:Zn = 1:1:2)", "defect": "an oxygen vacancy", "method": "Plane-wave PAW DFT in VASP 6.6.1, with the potentials In_d, Ga_d_GW, Zn, O and H, at 450 eV, in a periodic amorphous cell of about 72 metal atoms, made self-consistent at the one k-point (¼, ¼, ¼). Each run begins with a rough one in PBEsol, which in a charged cell gives a BRMIX warning, as it starts from neutral atoms. Every run is a single point at a structure that r²SCAN relaxed in our DFT code, in a cell that a learned potential had quenched. A defect's structure is a minimum from a search about one site. It needn't be the lowest there, nor its charge the stable one. The cell has one defect for about 100 O, and a uniform background cancels any charge. Its O are matched to the perfect film's by the least movement, which also names any vacant site, and a distance from the defect is from the nearest of that site and its H. The O K edge is the absorption of X-rays by one O's 1s electron, in the dipole approximation, as the mean of three polarisations. The cell is made self-consistent, without spin, with a whole 1s electron or half of one taken from that O and from the cell, in the meta-GGA r²SCAN or LAK. With that density held, the empty levels are found at four special k-points. A line's energy is its level, plus the cost in total energy of the whole hole in the same functional, plus one constant for each method, which puts crystalline ZnO's highest peak at 537.6 eV, the median of seven published spectra, which span 1.1 eV. Lines are Gaussians, 1 eV wide at half height, and there are no vibrations or excitations of a second electron. Everything is for 528 to 548 eV. The edge is where the cross-section first reaches 0.25 Mb, the mean energy is weighted by it, and a peak is a maximum that stands out by 3% of the highest. An initial-state shift is the depth of r²SCAN's 1s level with no hole, less the mean in the perfect cell. For that, the levels of the half of the atoms that lie furthest from the defect are aligned with the perfect cell's. The O is the hydroxyl's, or at a vacancy the one within 4 Å whose level the vacancy changes most, up or down. It's compared with the O at the same site of the perfect film. A film's spectrum would be the mean over all its O. In, Ga and Zn count as bonded to O within 2.65, 2.35 and 2.5 Å, and to H within 2.45, 2.2 and 2.25, and H to O within 1.3.", "film's_making": "The film is modelled by 8 cubic, periodic and stoichiometric cells of 162 atoms, with no surface and no hydrogen of their own. A learned potential cooled each from a melt, at 30 K/ps from 1,900 to 700 K, at no pressure. Most compositions were cooled more slowly, but those like this one then tend to crystallise. r²SCAN relaxed the cells to zero pressure, though a cube keeps a shear stress of about 1 GPa, and aged them: it put a vacancy (neutral, and +2) or a proton at each O, or a hydride beside each metal atom, relaxed, undid that and relaxed again, and kept any form that was over 0.04 eV lower with no O–O or metal–metal bond. A wider search can still find lower ones. A sputtered or ALD film isn't made so, and its structure may differ.", "known_errors": "At three sites in r²SCAN with a whole hole, a 3×3×3 mesh in place of the four k-points changed the cross-section by 1% on average, and moved the edge and peaks by at most 0.1 eV, though a faint peak can come or go. No larger cell was tried, and no second code has repeated a spectrum.", "lab_check": "Six measured peaks of crystalline β-Ga₂O₃, In₂O₃ and Mg(OH)₂ were compared with our nearest ones. On the scale that we had fixed beforehand, from the highest peaks of ZnO and MgO, r²SCAN's with a whole hole were 1.0 eV off on average, or 30% of the peaks' spacing, which misses our bar of 15%. That matched different peaks of MgO, so after seeing the spectra we set the scale here on ZnO alone. On it the miss is 0.5 eV (15%) with a whole hole in either functional, which is no fresh test. Half a hole does as well on the oxides, but gives no separate first peak in the hydroxide. The heights weren't checked, and we found no measured spectrum of a film like these or of a defect.", "series": "O K edges: oxygen vacancies in amorphous In–Ga–Zn oxide (In:Ga:Zn = 1:1:2)", "cell": {"name": "cell 6, site 122", "atoms_with_no_defect": "In18 Ga18 Zn36 O90", "side_Å": 12.8, "film's_density_g/cm³": 5.67}, "charge": "0", "metals_about_the_vacant_site_in_the_perfect_film": "In2Zn2", "atoms_within_4_Å_of_the_defect_or_described_below,_by_their_numbers_in_this_cell,_xyz_in_Å": "the vacant site: 0.00 0.00 0.00; Zn 51: -1.24 0.99 -0.57; In 8: 1.11 1.46 0.81; In 5: -0.76 -0.78 1.83; Zn 37: 1.46 -1.90 -0.06; O 75: 2.49 -0.18 -0.02; O 80: -2.53 0.12 0.87; O 87: -2.07 -0.14 -1.93; O 100: -0.02 -2.60 1.19; O 118: 1.19 -0.38 2.59; In 12: -0.91 -1.75 -2.46; O 96: 0.62 -2.84 -1.50; O 103: -1.43 2.78 -1.11; O 94: -0.57 2.05 2.66; O 114: -2.12 -2.79 -0.79; Zn 68: -3.29 -1.52 0.05; O 128: 1.91 3.36 0.18; In 3: 3.27 -0.85 1.93", "about_this_form": ["In r²SCAN this form's highest filled level lies 0.3 to 0.7 eV under the conduction edge. "], "O": "atom 103", "is": "the most changed O within 4 Å", "neighbours_(and_how_many_O_each_metal_has)": "Zn at 1.88 Å (3 O), Zn at 1.93 Å (5 O), Zn at 1.94 Å (4 O)", "from_the_defect_Å": 3.32, "in_the_perfect_film": "Zn at 1.89 Å (4 O), Zn at 2.04 Å (5 O), Zn at 2.09 Å (4 O), Zn at 2.10 Å (4 O)", "moved_from_there_Å": 0.28, "initial-state_shift_in_r²SCAN_eV": -0.95, "of_which_the_change_from_the_perfect_film_eV": -0.95, "absorption_in_the_perfect_film": {"cross-section_in_Mb_at_every_0.5_eV_from_528_eV": {"r²SCAN, whole hole": "0.00 0.00 0.00 0.00 0.00 0.03 0.07 0.14 0.25 0.42 0.64 0.93 1.19 1.20 1.24 1.25 1.00 0.75 0.65 0.65 0.67 0.62 0.50 0.38 0.29 0.27 0.31 0.35 0.35 0.33 0.34 0.36 0.37 0.37 0.38 0.39 0.38 0.41 0.43 0.43 0.40", "r²SCAN, half a hole": "0.00 0.00 0.00 0.00 0.02 0.06 0.11 0.17 0.26 0.37 0.53 0.82 1.07 1.14 1.34 1.45 1.28 1.10 0.97 0.94 0.94 0.83 0.64 0.46 0.37 0.39 0.43 0.43 0.40 0.41 0.44 0.44 0.43 0.44 0.43 0.42 0.43 0.46 0.47 0.46 0.41", "LAK, whole hole": "0.00 0.00 0.00 0.00 0.01 0.03 0.08 0.15 0.27 0.44 0.69 1.00 1.19 1.14 1.18 1.19 0.95 0.71 0.64 0.65 0.65 0.57 0.46 0.36 0.28 0.26 0.30 0.33 0.34 0.33 0.34 0.35 0.35 0.36 0.38 0.38 0.38 0.41 0.42 0.42 0.38"}, "peaks_in_eV_(and_Mb)": {"r²SCAN, whole hole": "535.3 (1.28)", "r²SCAN, half a hole": "535.4 (1.45), 547.1 (0.47)", "LAK, whole hole": "534.0 (1.19), 535.3 (1.22), 547.2 (0.43)"}, "edge_eV": {"r²SCAN, whole hole": 531.99, "r²SCAN, half a hole": 531.95, "LAK, whole hole": 531.92}, "mean_energy_eV": {"r²SCAN, whole hole": 538.3, "r²SCAN, half a hole": 538.47, "LAK, whole hole": 538.24}}, "absorption_with_the_defect": {"cross-section_in_Mb_at_every_0.5_eV_from_528_eV": {"r²SCAN, whole hole": "0.00 0.00 0.00 0.02 0.05 0.11 0.18 0.23 0.31 0.45 0.67 0.79 0.81 0.87 0.87 0.82 0.77 0.68 0.68 0.76 0.71 0.60 0.53 0.47 0.46 0.50 0.50 0.48 0.49 0.51 0.52 0.47 0.40 0.35 0.31 0.31 0.35 0.37 0.37 0.37 0.38", "r²SCAN, half a hole": "0.00 0.00 0.03 0.07 0.14 0.18 0.20 0.24 0.33 0.51 0.64 0.69 0.79 0.90 0.96 0.93 0.84 0.80 0.89 0.92 0.83 0.74 0.64 0.59 0.62 0.62 0.60 0.61 0.64 0.66 0.63 0.55 0.46 0.39 0.37 0.40 0.42 0.41 0.41 0.43 0.47", "LAK, whole hole": "0.00 0.00 0.00 0.02 0.06 0.13 0.19 0.24 0.33 0.49 0.69 0.78 0.80 0.84 0.86 0.80 0.72 0.65 0.68 0.74 0.66 0.56 0.50 0.45 0.45 0.47 0.48 0.47 0.48 0.50 0.50 0.45 0.39 0.34 0.31 0.31 0.35 0.37 0.36 0.35 0.37"}, "peaks_in_eV_(and_Mb)": {"r²SCAN, whole hole": "534.7 (0.88), 537.6 (0.76), 542.8 (0.52)", "r²SCAN, half a hole": "535.0 (0.96), 537.3 (0.93), 542.5 (0.66)", "LAK, whole hole": "534.8 (0.86), 537.5 (0.74), 542.7 (0.51)"}, "edge_eV": {"r²SCAN, whole hole": 531.69, "r²SCAN, half a hole": 531.61, "LAK, whole hole": 531.6}, "mean_energy_eV": {"r²SCAN, whole hole": 538.57, "r²SCAN, half a hole": 538.71, "LAK, whole hole": 538.5}}, "change_from_the_perfect_film_eV": {"edge": {"r²SCAN, whole hole": -0.3, "r²SCAN, half a hole": -0.34, "LAK, whole hole": -0.32}, "mean energy": {"r²SCAN, whole hole": 0.27, "r²SCAN, half a hole": 0.24, "LAK, whole hole": 0.27}}, "run_times": ["r²SCAN ground state, with core levels and field gradients, in VASP, 2 runs (161 to 162 atoms): 575 to 764 s each on 16 vCPUs (AMD EPYC, Intel Xeon).", "r²SCAN single point with a core hole, and its absorption at that density, in VASP, 2 runs (161 to 162 atoms): 2,332 to 3,023 s each on 16 vCPUs (AMD EPYC).", "r²SCAN single point with half a core hole, and its absorption at that density, in VASP, 2 runs (161 to 162 atoms): 1,584 to 2,351 s each on 16 vCPUs (AMD EPYC).", "LAK single point with a core hole, and its absorption at that density, in VASP, 2 runs (161 to 162 atoms): 1,930 to 2,344 s each on 16 vCPUs (AMD EPYC).", "LAK ground state, with core levels and field gradients, in VASP, 2 runs (161 to 162 atoms): 690 to 937 s each on 16 vCPUs (AMD EPYC, Intel Xeon)."]}